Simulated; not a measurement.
{"formula": "Sc2MgCBi", "space_group": "P4/mmm", "property": "optical response and colour of a metal", "method": {"name": "r²SCAN", "program": "dft", "known_error": "In our tests on 21 metals, its reflectance near 633 nm missed the measured one by 4 percentage points in the median, but by 19 to 28 in copper, TiN and AuAl₂, and in an earlier test by 38 in VN."}, "notes": ["The spectrum is that of independent particles, without local fields or spin–orbit coupling. The free electrons' damping isn't calculated, but taken as 0.1 eV. The transitions between bands are smeared by 0.1 eV, and their lifetimes, which would smooth peaks and dips, are left out.", "A reflectance is a flat surface's at normal incidence, and the colour is that of its mirror reflection in daylight. They and ε are means over polarisations. The film is free-standing and has that mean ε, and the sunlight is AM1.5G. The sphere is far smaller than the wavelength, and a value for a range is a mean over photon energy. The dip is the lowest clear local minimum from 390 to 750 nm, and its place is only rough.", "The lowest plasmon is taken as the first energy at which ε₁ rises through zero with an ε₂ under 2, or under 5 if that zero is sharp. The strongest peak of energy loss can lie far higher. Over 8 eV ε₁ often grazes zero, so the plasmon can be many eV wide, and another zero could have counted. Its energy hasn't been tested against measurement."], "structure": {"cell": {"a": 4.596, "c": 4.402}, "sites": [["Sc", "2e", 0, 0.5, 0.5], ["Mg", "1a", 0, 0, 0], ["C", "1b", 0, 0, 0.5], ["Bi", "1c", 0.5, 0.5, 0]], "relaxed_in": "r²SCAN", "starting_structure": "a calculated one from the Alexandria database"}, "values": {"unscreened_plasma_energy_of_free_electrons_eV": 3.27, "least_unscreened_plasma_energy_over_polarisations_eV": 3.08, "polarisation_of_plasmon_and_onset": "along c", "lowest_plasmon_eV": 12.23, "interband_onset_eV": null, "reflectance_percent": {"450 nm": 45, "550 nm": 42, "633 nm": 40, "650 nm": 40}, "permittivity_at_633_nm": {"ε1": 9.9, "ε2": 13}, "dip_in_reflectance": {"wavelength_nm": 740, "reflectance_percent": 37}, "interband_ε2": {"0.5 eV": 11, "0.75 eV": 12, "1 eV": 13, "1.25 eV": 17, "1.5 eV": 13, "2 eV": 13, "3 eV": 16, "5 eV": 8.2}, "colour_CIELAB": {"L*": 71, "a*": -1, "b*": -3, "C*": 3}, "sunlight_absorbed_by_an_opaque_piece_percent": 56, "daylight_through_a_10_nm_film_percent": 30, "width_of_hyperbolic_range_eV": 0.0, "absorption_of_a_small_sphere_in_water_um2_per_um3": {"400 to 700 nm": 11, "700 to 1350 nm": 6.4}, "mean_interband_ε2_from_800_to_2500_nm": 14}, "ground_state": {"method": "r²SCAN", "program": "dft", "energy_above_hull_meV_per_atom": 16, "magnetic_order": "none"}, "notes_on_the_results": {"notes": ["The free electrons' plasma energy is 3.27 eV (3.1 across c and 3.6 along c). The plasmon is given for light polarised along c, where the crystal conducts best. That polarisation's ε₁ first rises through zero at 0.88 eV, but with an ε₂ of 6.9 that is too damped to count as a plasmon. The lowest zero that is sharp, or has little loss, is the plasmon at 12.23 eV.", "Up to 8 eV, the mean ε₂ of the transitions between bands has local peaks of 18 at 1.3 eV, 17 at 2.9 eV and 5.4 at 7.6 eV. For light polarised along c, the ε₂ of the transitions between bands is already over 1 at 0.3 eV, the lowest energy that is looked at, so no onset is given. A clear window, in which it stays under 1 just above the plasmon, is looked for only where the plasmon lies under 5 eV.", "At 633 nm, depending on the polarisation, it reflects 43% across c and 34% along c, a contrast of 9 points.", "Between 0.5 and 5 eV, a small sphere of it in water absorbs with its most prominent peak at 1.56 eV, where its cross-section for each volume is 9.8 μm² per μm³ and ε is 0.31 + 9.7i for the polarisation that absorbs most. By 5 eV that cross-section has risen further, to 66. The sphere's plasmon needs ε₁ near −3.5 and a small ε₂.", "From 3.84 eV to 4.14 eV, ε₁ is negative for one polarisation and positive for another, and that is the widest of several such stretches. But to count as hyperbolic it has to be larger in size than ε₂ in both, and no such range is 0.05 eV wide. Within that stretch it comes nearest at 4.03 eV, where ε is −1.8 + 14i across c and 1.8 + 14i along c."]}, "run_times": {"this_property": ["r²SCAN single point with independent-particle optics (5 atoms, 640 k-points, 320-point k-mesh for the optics, 66 bands, k·p interpolation between the k-points): 33 s on 4 vCPUs (AMD EPYC)."]}}